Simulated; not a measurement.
{"formula": "Ba7CuAu4", "space_group": "Cm", "property": "orbital make-up of the electronic states", "method": {"name": "r²SCAN, with Löwdin's projections of the states", "program": "our DFT code", "known_error": "In our tests on 61 crystals, our DFT code and VASP agreed within 0.05 eV on a centre and 1 point on a share nine times in ten, but another choice of orbitals often changes a share by 10 to 60% of itself, and typically moves a centre by 0.1 eV, or by 0.3 for an early metal's d and 0.7 for a metal's p."}, "notes": ["Our DFT code projects the states on free atoms' orbitals, made orthogonal by Löwdin's method, and our own script averages over energy, so counts and shares are approximate.", "A shell's centre is the mean energy of the middle 80% of its filled states, over all its element's atoms, and its marks are the means around their 10% and 90% points. Its count includes its share of the bonds, so a formally empty shell has one too.", "Energies are from the Fermi level, and states are counted down to −12 eV, or −17 for Ba 5p. A shell may have gaps between its marks, so its centre is a mean and needn't be a level. Weight in a distant band can pull a mark far out, and the centre too.", "Densities of states are of both spins, and are converged to about 5%, except beside narrow peaks and in dips. Those at the Fermi level are averaged over about 0.1 eV, so beside a steep edge they take in its tail.", "The rest of the states lies in shells that aren't named, such as most elements' outer s, or in no orbital, as between the atoms. Most metals' empty p shells aren't projected on, so their neighbours' counts and shares take in part of that weight.", "The empty d shell of Ba is projected on for the shares, and not for the counts.", "The d shell of Ba is wide enough to take in part of the neighbours' states, so its weight at the Fermi level can be too high.", "These states are calculated without spin–orbit coupling, which would split Au 5d and Ba 5p."], "structure": {"cell": {"a": 15.513, "b": 4.582, "c": 14.067, "beta": 104.02}, "sites": [["Ba", "2a", 0, 0, 0], ["Ba", "2a", 0.0805, 0, 0.5662], ["Ba", "2a", 0.3009, 0, 0.4254], ["Ba", "2a", 0.3861, 0, 0.7338], ["Ba", "2a", 0.5418, 0, 0.2816], ["Ba", "2a", 0.6941, 0, 0.8329], ["Ba", "2a", 0.779, 0, 0.1405], ["Cu", "2a", 0.1571, 0, 0.2073], ["Au", "2a", 0.0401, 0, 0.7832], ["Au", "2a", 0.3386, 0, 0.9687], ["Au", "2a", 0.7419, 0, 0.5981], ["Au", "2a", 0.9241, 0, 0.3571]], "relaxed_in": "r²SCAN", "starting_structure": "a calculated one from the Alexandria database"}, "values": {"filled_shells": {"Ba 5p": {"electrons_per_atom": 6.0, "centre_eV": -14.43, "lower_mark_eV": -14.6, "upper_mark_eV": -14.3}, "Cu 3d": {"electrons_per_atom": 9.9, "centre_eV": -2.92, "lower_mark_eV": -3.0, "upper_mark_eV": -2.9}, "Au 5d": {"electrons_per_atom": 9.9, "centre_eV": -4.7, "lower_mark_eV": -5.0, "upper_mark_eV": -4.5}}, "states_at_the_fermi_level_per_eV_per_atom": 0.67, "mean_states_per_eV_per_atom_in_ranges_from_the_fermi_level": {"−1.5 to 0 eV": 0.5, "−0.3 to 0 eV": 0.69, "0 to 0.3 eV": 0.74, "0 to 1.5 eV": 1.3}, "shares_at_the_fermi_level_percent": {"Ba 5d": 63, "Au 5d": 1, "the rest": 35}, "states_at_the_fermi_level_per_eV_per_atom_of_its_element": {"Ba 5d": 0.73, "Cu 3d": 0.028, "Au 5d": 0.023}}, "ground_state": {"method": "r²SCAN", "program": "our DFT code", "energy_above_hull_meV_per_atom": 46, "magnetic_order": "none"}, "notes_on_the_results": {"notes": ["Within 1.5 eV of the Fermi level the density of states, per eV and atom and averaged over about 0.1 eV, is highest (1.65) at +0.90 eV. Unaveraged, it is under 0.002, as in a gap or a very light band, from about −2.62 to −1.42 eV."]}, "run_times": {"this_property": ["Our DFT code, r²SCAN single point with density of states, 2 runs (12 atoms, 192 k-points, 1,125-point k-mesh for the density of states): 3.3 to 3.6 min each on 16 vCPUs (AMD EPYC).", "Of these, the runs added for the analysis of the shells (methods run: r²SCAN) used 53 vCPU-minutes.", "Of these, the runs added for the analysis of the Fermi level (methods run: r²SCAN) used 57 vCPU-minutes.", "A calculation may also rest on runs that weren't added for it."]}}